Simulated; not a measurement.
{"material": "amorphous SiO₂/largely crystalline HfO₂ with an oxide layer of 50% Al and 50% Ti, at 3.6×10¹⁴ cations/cm²", "family": "thinner and thicker dipole layers between amorphous silica and largely crystalline hafnia", "design": {"dopant": "Al", "codopant": "Ti", "share": 50, "cations": 4}, "added_cations_1e14_per_cm2": {"Al": 1.81, "Ti": 1.81}, "method": "Learned potentials made this structure. NEP89 quenched the two films, and PET-MAD relaxed them, and then, with every mass set to 25 u, melted the middle of the stack at 5000 K, held it at 3200 K for 4.5 ps, cooled it to 1400 K in 9 ps and then to 100 K, and relaxed it. r²SCAN at 500 eV (PAW, Γ point, dipole correction) then relaxed it for up to 12 steps, towards 0.12 eV/Å. Atoms tagged 0 stayed where the potentials put them, and those tagged 2 moved as one body. The undoped stacks' and crystalline oxides' values were calculated beforehand in the DFT code, with the same PAW files. A threshold shift is the vacuum step of a blank, which is the same stack with a layer of HfO₂, less this stack's. The blank's layer has as many cations as this one. What HSE06 adds to the blank is taken from a blank with eight. No cell was tested for whether bonds still join the silica to the hafnia.", "check_against_measurements": "At this dose the method failed its check. With La, Al and Y, mean shifts from the blank were 0.165 V off, where predicting no shift gives 0.166, though the three came out in the measured order. From the stack with no layer, which wasn't the check's zero, they were 0.05 V off. The measured values were interpolated or scaled from other doses, and the other elements and quantities are unchecked at this one. Measured with Al alone, in other stacks: +40 mV for each 10¹⁴/cm² (Suarez-Segovia et al., IEEE Electron Device Letters), and +0.12 V for 0.56 nm of its oxide (Zheng et al., IEEE Transactions on Electron Devices, 2022). Measured with Ti alone, in other stacks: about +0.25 V for 1 nm of its oxide (Maeng et al., Applied Physics Letters 96, 082905, 2010).", "limits": "There is no silicon channel, gate metal or fixed charge, and the layer was put at the interface by hand. The potentials have no explicit long-range electrostatics. PET-MAD's energies favour large dipoles more than r²SCAN's do, so it probably exaggerates differences between layers. The slab's free faces can set its gap. The melt's height is fixed by an assumed volume for each oxide, which the added thickness mostly repeats.", "note": "This is one small glass. Its step scatters from glass to glass by 0.6 to 1.2 V, depending on the layer, so only the mean of many is a prediction. A state's shares are as the DFT code divides it among the atoms, and another division would give other shares.", "zero_of_the_shifts": "The blank only adds HfO₂ to HfO₂, which should shift nothing, yet its vacuum step lies 0.21 ± 0.05 V from that of the stack with no layer, for an unknown cause. So the zero of these shifts is unsure by about that much, and those from the blank were mostly more negative than the measured ones.", "threshold_shift_of_all_cells_V": {"mean": 0.027, "standard_error": 0.071, "cells": 127, "mean_from_the_stack_with_no_layer": 0.244}, "r2SCAN": {"vacuum_step_hafnia_less_silica_eV": -2.275, "slab_gap_eV": 3.623, "highest_filled_state_shares": {"O": 0.96, "Si": 0.04, "Hf": 0.0, "Al": 0.0, "Ti": 0.0}, "lowest_empty_state_shares": {"O": 0.39, "Si": 0.0, "Hf": 0.61, "Al": 0.0, "Ti": 0.0}, "threshold_shift_V": 0.704, "largest_force_left_eV_per_angstrom": 0.081, "dopants": {"Al": {"effective_coordination_number": 3.84, "oxygen_bond_angstrom": 1.772, "share_of_its_oxygens_on_Si": 0.62, "share_of_its_oxygens_on_Hf": 0.5}, "Ti": {"effective_coordination_number": 3.4, "oxygen_bond_angstrom": 1.805, "share_of_its_oxygens_on_Si": 0.5, "share_of_its_oxygens_on_Hf": 0.25}}, "Si_O_Si_bridges": 43, "oxygens_on_one_Si": 10, "O_O_bonds": 0}, "structure_from_the_learned_potentials": {"cell_angstrom": [10.5, 10.5, 27.0], "elements": "O O O O O Si Si O O O O O O O Si O O Si O O O Si Si Si Si O O Si O O O Si O Si O O O O O O O Si O O O Si O Si O O Si Si O O Si O Si O O Si Si O O O Si O Si O O Si O Si Hf Hf Hf Hf Hf O O O O Hf O O Hf O Hf Hf Hf O O O O Hf O Hf O O O O O O O O O O O O O O O Hf Hf O Hf O Hf O O O Hf O Hf O O O O Hf O Hf O Hf Hf Hf O O O O O O O O O Hf Al O O O O Ti O Ti O Al O", "tags": "11101111001111100001111010001011000001101101100001000001001011000110000121212121212221212211122211122221221121121221221211112211111121221221221111111111111", "positions_angstrom": [[1.103, 9.882, 17.902], [1.859, 7.593, 10.171], [2.35, 4.308, 9.651], [6.349, 4.383, 5.496], [6.944, 9.072, 8.949], [1.786, 0.37, 13.32], [0.784, 7.22, 11.369], [4.469, 8.303, 10.726], [3.03, 7.819, 5.849], [0.044, 4.913, 8.227], [10.45, 0.111, 9.885], [8.252, 4.643, 12.091], [8.385, 10.064, 11.332], [8.041, 6.144, 14.315], [3.968, 9.76, 11.33], [4.617, 9.996, 6.017], [5.6, 1.878, 5.503], [1.66, 4.864, 8.283], [2.139, 3.711, 7.251], [1.252, 7.687, 15.954], [7.018, 7.943, 11.291], [7.519, 4.779, 13.556], [2.453, 8.799, 9.198], [7.954, 4.515, 5.761], [5.604, 7.147, 10.666], [3.749, 8.804, 8.198], [10.024, 2.492, 7.182], [2.183, 3.877, 5.63], [4.769, 2.844, 10.06], [4.959, 3.397, 7.576], [0.334, 0.43, 12.541], [9.666, 4.44, 11.242], [3.728, 3.622, 5.2], [8.817, 10.15, 5.897], [9.662, 0.844, 5.165], [1.021, 2.878, 5.035], [1.15, 9.013, 8.196], [5.88, 4.906, 13.642], [6.193, 6.68, 9.201], [2.187, 6.271, 7.688], [10.329, 5.956, 10.962], [3.075, 2.843, 9.99], [5.723, 0.973, 7.976], [9.268, 8.418, 9.474], [2.882, 10.061, 10.14], [6.803, 7.678, 8.048], [1.872, 5.429, 5.222], [10.202, 9.527, 8.679], [5.679, 7.827, 6.879], [2.956, 10.011, 12.579], [5.149, 3.364, 5.948], [10.038, 2.383, 5.555], [9.385, 9.998, 7.398], [8.171, 4.303, 7.376], [5.798, 0.552, 6.393], [3.163, 1.817, 8.678], [9.48, 3.697, 8.124], [8.848, 3.365, 5.015], [0.236, 3.684, 12.165], [4.233, 8.568, 6.684], [7.91, 8.905, 10.252], [9.271, 3.604, 9.798], [7.244, 10.468, 6.014], [8.555, 5.945, 5.244], [9.135, 7.288, 5.964], [2.419, 2.251, 11.28], [4.767, 2.152, 8.572], [8.223, 7.359, 7.322], [0.26, 7.228, 6.141], [1.817, 6.752, 6.177], [8.934, 8.699, 5.162], [10.074, 10.104, 11.397], [1.004, 1.277, 21.549], [5.209, 4.578, 17.828], [3.598, 3.027, 20.464], [5.12, 8.435, 17.832], [8.846, 6.527, 20.441], [3.808, 2.988, 18.338], [2.482, 4.776, 20.169], [9.242, 8.318, 16.217], [7.727, 4.778, 20.156], [0.118, 4.794, 17.887], [4.969, 3.031, 21.938], [7.411, 10.021, 21.974], [6.263, 1.276, 21.56], [9.097, 9.987, 18.283], [3.599, 6.529, 20.461], [8.165, 6.518, 16.23], [8.844, 10.027, 20.44], [2.155, 3.025, 21.985], [10.42, 8.565, 11.701], [9.35, 4.773, 16.337], [3.692, 8.445, 16.49], [6.264, 4.777, 21.558], [10.213, 3.027, 21.916], [1.008, 4.774, 21.551], [8.741, 1.261, 16.4], [1.321, 6.505, 18.162], [3.084, 4.418, 13.038], [5.008, 1.283, 19.979], [5.009, 8.277, 19.977], [7.412, 6.527, 21.972], [2.154, 6.527, 21.978], [1.189, 1.339, 16.345], [7.728, 8.276, 20.153], [10.255, 1.28, 19.959], [7.232, 9.837, 14.524], [6.28, 2.747, 17.464], [10.256, 8.281, 19.961], [4.943, 5.949, 11.461], [1.138, 3.006, 18.167], [6.265, 8.274, 21.556], [7.883, 9.828, 16.374], [7.412, 3.028, 21.974], [1.007, 8.278, 21.549], [9.181, 6.544, 18.246], [3.597, 10.03, 20.46], [4.968, 10.03, 21.932], [6.74, 7.898, 16.816], [2.153, 10.028, 21.982], [2.442, 2.962, 16.642], [3.754, 1.24, 16.331], [2.463, 10.128, 16.49], [3.816, 10.08, 18.376], [10.214, 6.528, 21.915], [4.968, 6.529, 21.937], [1.49, 4.714, 16.296], [2.766, 6.356, 16.545], [1.73, 9.725, 14.569], [0.06, 8.128, 17.788], [4.245, 6.487, 18.172], [8.002, 3.234, 16.426], [8.845, 3.028, 20.441], [10.29, 1.244, 17.829], [2.48, 1.279, 20.166], [10.256, 4.775, 19.963], [6.266, 10.247, 17.547], [2.483, 8.281, 20.168], [5.006, 4.782, 19.978], [6.869, 5.108, 16.928], [10.212, 10.033, 21.914], [7.727, 1.276, 20.163], [5.363, 7.977, 13.427], [5.019, 1.257, 17.893], [1.898, 7.853, 14.27], [3.265, 6.706, 14.603], [3.956, 4.564, 16.335], [5.383, 10.352, 11.88], [9.115, 3.035, 18.286], [6.411, 9.19, 12.974], [2.046, 1.871, 13.842], [4.308, 5.68, 13.199], [1.53, 7.061, 12.783], [1.854, 3.199, 12.627], [7.798, 3.471, 14.5]]}, "structure_after_r2SCAN": {"cell_angstrom": [10.5, 10.5, 27.0], "elements": "O O O O O Si Si O O O O O O O Si O O Si O O O Si Si Si Si O O Si O O O Si O Si O O O O O O O Si O O O Si O Si O O Si Si O O Si O Si O O Si Si O O O Si O Si O O Si O Si Hf Hf Hf Hf Hf O O O O Hf O O Hf O Hf Hf Hf O O O O Hf O Hf O O O O O O O O O O O O O O O Hf Hf O Hf O Hf O O O Hf O Hf O O O O Hf O Hf O Hf Hf Hf O O O O O O O O O Hf Al O O O O Ti O Ti O Al O", "tags": "11101111001111100001111010001011000001101101100001000001001011000110000121212121212221212211122211122221221121121221221211112211111121221221221111111111111", "positions_angstrom": [[1.319, 9.22, 17.829], [1.839, 7.451, 10.074], [2.3, 4.232, 9.655], [6.349, 4.383, 5.496], [6.951, 9.036, 8.995], [1.931, 0.093, 13.351], [0.804, 7.017, 11.279], [4.49, 8.1, 10.726], [3.03, 7.819, 5.849], [0.044, 4.913, 8.227], [10.466, 0.032, 9.952], [8.23, 4.286, 11.954], [8.456, 9.877, 11.408], [8.117, 5.586, 14.214], [4.091, 9.608, 11.287], [4.617, 9.996, 6.017], [5.6, 1.878, 5.503], [1.66, 4.864, 8.283], [2.139, 3.711, 7.251], [1.572, 7.306, 15.859], [7.09, 7.748, 11.243], [7.552, 4.271, 13.432], [2.442, 8.716, 9.175], [7.954, 4.515, 5.761], [5.656, 6.981, 10.623], [3.749, 8.804, 8.198], [10.024, 2.492, 7.182], [2.183, 3.877, 5.63], [4.673, 2.764, 10.066], [4.959, 3.397, 7.576], [0.47, 0.192, 12.598], [9.692, 4.237, 11.201], [3.728, 3.622, 5.2], [8.817, 10.15, 5.897], [9.662, 0.844, 5.165], [1.021, 2.878, 5.035], [1.15, 9.013, 8.196], [5.924, 4.41, 13.513], [6.219, 6.606, 9.134], [2.187, 6.271, 7.688], [10.3, 5.775, 10.927], [2.987, 2.731, 9.951], [5.723, 0.973, 7.976], [9.304, 8.368, 9.455], [2.9, 9.898, 10.201], [6.803, 7.678, 8.048], [1.872, 5.429, 5.222], [10.202, 9.527, 8.679], [5.679, 7.827, 6.879], [3.24, 10.08, 12.583], [5.149, 3.364, 5.948], [10.038, 2.383, 5.555], [9.385, 9.998, 7.398], [8.171, 4.303, 7.376], [5.798, 0.552, 6.393], [3.129, 1.757, 8.602], [9.48, 3.697, 8.124], [8.848, 3.365, 5.015], [0.229, 3.509, 12.193], [4.233, 8.568, 6.684], [7.952, 8.8, 10.259], [9.336, 3.449, 9.754], [7.244, 10.468, 6.014], [8.555, 5.945, 5.244], [9.135, 7.288, 5.964], [2.278, 2.034, 11.171], [4.732, 2.135, 8.551], [8.223, 7.359, 7.322], [0.26, 7.228, 6.141], [1.817, 6.752, 6.177], [8.934, 8.699, 5.162], [10.145, 9.919, 11.438], [1.25, 0.572, 21.334], [5.385, 3.867, 17.596], [3.844, 2.323, 20.249], [5.367, 7.766, 17.632], [9.093, 5.823, 20.225], [4.013, 2.297, 18.101], [2.728, 4.071, 19.953], [9.476, 7.634, 16.022], [7.973, 4.074, 19.941], [0.345, 4.1, 17.642], [5.215, 2.327, 21.722], [7.657, 9.317, 21.759], [6.509, 0.571, 21.345], [9.312, 9.289, 18.079], [3.845, 5.824, 20.246], [8.372, 5.844, 16.113], [9.091, 9.322, 20.224], [2.402, 2.32, 21.77], [10.492, 8.369, 11.704], [9.563, 4.084, 16.112], [4.005, 7.769, 16.27], [6.51, 4.072, 21.342], [10.46, 2.322, 21.7], [1.254, 4.07, 21.336], [8.978, 0.602, 16.206], [1.537, 5.829, 17.894], [3.157, 4.028, 12.828], [5.255, 0.579, 19.763], [5.255, 7.573, 19.762], [7.658, 5.823, 21.756], [2.4, 5.823, 21.762], [1.383, 0.559, 16.146], [7.974, 7.572, 19.938], [10.502, 0.576, 19.744], [7.442, 9.407, 14.417], [6.452, 2.047, 17.153], [10.502, 7.576, 19.746], [5.074, 5.712, 11.362], [1.352, 2.319, 17.812], [6.511, 7.57, 21.34], [8.107, 9.159, 16.225], [7.658, 2.324, 21.758], [1.254, 7.574, 21.333], [9.421, 5.853, 18.058], [3.843, 9.326, 20.245], [5.214, 9.326, 21.717], [6.991, 7.252, 16.641], [2.399, 9.323, 21.766], [2.602, 2.258, 16.203], [3.936, 0.531, 16.082], [2.658, 9.374, 16.383], [4.016, 9.39, 18.161], [10.461, 5.824, 21.7], [5.214, 5.824, 21.722], [1.694, 4.086, 16.01], [2.989, 5.697, 16.343], [1.946, 9.248, 14.373], [0.267, 7.486, 17.608], [4.447, 5.791, 17.957], [8.198, 2.552, 16.199], [9.091, 2.323, 20.226], [10.514, 0.575, 17.618], [2.726, 0.575, 19.95], [10.502, 4.071, 19.748], [6.477, 9.579, 17.376], [2.729, 7.576, 19.952], [5.252, 4.077, 19.763], [7.098, 4.424, 16.822], [10.458, 9.328, 21.699], [7.973, 0.572, 19.947], [5.416, 7.778, 13.336], [5.185, 0.589, 17.646], [2.078, 7.408, 14.122], [3.377, 6.187, 14.403], [4.153, 3.914, 16.082], [5.571, 10.133, 11.725], [9.329, 2.363, 18.084], [6.508, 8.952, 12.885], [2.114, 1.646, 13.933], [4.402, 5.239, 13.02], [1.63, 6.739, 12.626], [1.817, 2.922, 12.576], [7.863, 2.92, 14.309]]}, "run_times": ["melt and quench of 2 cells with the learned potential PET-MAD, 64 runs (155 atoms): 1,878 to 4,129 s each on 4 vCPUs (AMD EPYC, Intel Xeon).", "r²SCAN relaxation, 128 runs (155 atoms): 105 to 705 s each on 16 vCPUs (AMD EPYC, Intel Xeon).", "HSE06 single point, 4 runs (155 atoms): 358 to 824 s each on 16 vCPUs (AMD EPYC, Intel Xeon)."]}